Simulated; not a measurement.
{"material": "amorphous SiO₂/largely crystalline HfO₂ with an oxide layer of Be", "family": "dipole layers between amorphous silica and largely crystalline hafnia", "design": {"dopant": "Be", "codopant": null, "share": 50}, "added_cations_1e14_per_cm2": {"Be": 7.26}, "method": "Learned potentials made this structure. NEP89 quenched the two films, and PET-MAD relaxed them, and then, with every mass set to 25 u, melted the middle of the stack at 5000 K, held it at 3200 K for 4.5 ps, cooled it to 1400 K in 9 ps and then to 100 K, and relaxed it. r²SCAN at 500 eV (PAW, Γ point, dipole correction) then relaxed it for up to 12 steps, towards 0.12 eV/Å. Atoms tagged 0 stayed where the potentials put them, and those tagged 2 moved as one body. The undoped stacks' and crystalline oxides' values were calculated beforehand in the DFT code, with the same PAW files. A threshold shift is the vacuum step of a blank, which is the same stack with a layer of HfO₂, less this stack's.", "check_against_measurements": "This method missed its check: for six elements, differences between mean shifts were 0.32 V off, where 0.25 was allowed and predicting no change gives 0.44. That supports a large change's direction, and not its size. The other quantities are unchecked. No measured shift was compared for Be.", "limits": "There is no silicon channel, gate metal or fixed charge, and the layer was put at the interface by hand. The potentials have no explicit long-range electrostatics. PET-MAD's energies favour large dipoles more than r²SCAN's do, so it probably exaggerates differences between layers. The slab's free faces can set its gap. The melt's height is fixed by an assumed volume for each oxide, which the added thickness mostly repeats.", "note": "This is one small glass. Its step scatters from glass to glass by 0.6 to 1.2 V, depending on the layer, so only the mean of many is a prediction. A state's shares are as the DFT code divides it among the atoms, and another division would give other shares.", "zero_of_the_shifts": "The blank only adds HfO₂ to HfO₂, which should shift nothing, yet its vacuum step lies 0.26 ± 0.05 V from that of the stack with no layer, for an unknown cause. So the zero of these shifts is unsure by about that much, and those from the blank were mostly more negative than the measured ones.", "threshold_shift_of_all_cells_V": {"mean": 0.151, "standard_error": 0.078, "cells": 127, "mean_from_the_stack_with_no_layer": 0.411}, "r2SCAN": {"vacuum_step_hafnia_less_silica_eV": -1.536, "slab_gap_eV": 3.779, "highest_filled_state_shares": {"Si": 0.0, "O": 0.94, "Hf": 0.05, "Be": 0.0}, "lowest_empty_state_shares": {"Si": 0.0, "O": 0.4, "Hf": 0.59, "Be": 0.01}, "threshold_shift_V": -0.485, "largest_force_left_eV_per_angstrom": 0.068, "dopants": {"Be": {"effective_coordination_number": 3.03, "oxygen_bond_angstrom": 1.571, "share_of_its_oxygens_on_Si": 0.55, "share_of_its_oxygens_on_Hf": 0.5}}, "Si_O_Si_bridges": 40, "oxygens_on_one_Si": 15, "O_O_bonds": 0}, "structure_from_the_learned_potentials": {"cell_angstrom": [10.5, 10.5, 27.0], "elements": "Si O O Si O O Si O O O O O O O O O O O Si Si O Si O O O O Si Si O O Si O O Si Si O Si O Si Si O O O O Si Si O O O O O O O Si Si O O O Si Si Si O O Si O O O Si O O O Si O Hf Hf O Hf O O O Hf O O Hf O O O O O O Hf Hf Hf O O O O Hf O Hf Hf O O Hf Hf O O Hf O Hf Hf O Hf O Hf O Hf O O O O O Hf O O Hf O O O Hf O O O O O O O O O O O Hf O Hf O Be Be O Be O O O O Be Be O Be Be Be O", "tags": "1101100101110010011011110110010001000101000001111001001000110110100010101112221221122122211212112222111212211222211211112211221211212112212211121111111111111111", "positions_angstrom": [[5.204, 9.135, 10.722], [3.654, 6.724, 9.51], [6.627, 9.704, 5.194], [7.67, 2.441, 12.788], [6.574, 3.462, 12.055], [6.718, 4.893, 7.388], [4.509, 2.993, 8.102], [5.889, 2.918, 8.949], [7.6, 8.615, 7.486], [10.406, 10.098, 13.042], [5.321, 5.541, 11.277], [6.392, 8.393, 9.896], [5.556, 5.339, 5.051], [1.045, 4.351, 5.712], [4.177, 9.841, 9.676], [8.348, 3.036, 8.052], [1.243, 9.675, 5.325], [7.513, 4.735, 9.944], [1.2, 6.634, 11.51], [0.204, 8.68, 6.102], [4.412, 8.0, 11.576], [5.998, 10.465, 13.356], [2.336, 0.005, 12.272], [0.827, 7.06, 9.956], [4.457, 6.346, 7.171], [0.122, 9.878, 15.834], [4.057, 6.51, 11.063], [7.862, 9.688, 6.271], [9.864, 2.401, 6.015], [10.016, 1.451, 9.596], [4.021, 10.445, 8.211], [7.293, 3.114, 5.603], [2.915, 6.08, 5.078], [0.36, 2.726, 9.49], [3.371, 5.82, 8.234], [4.822, 3.277, 6.522], [7.117, 3.914, 8.632], [7.881, 10.48, 9.585], [1.555, 5.878, 5.968], [6.84, 4.979, 11.421], [3.652, 4.265, 8.651], [3.831, 10.454, 5.091], [1.917, 5.953, 7.549], [3.85, 1.557, 8.3], [6.113, 4.17, 6.05], [1.092, 9.573, 11.97], [9.042, 8.122, 9.553], [5.181, 4.034, 14.147], [5.682, 10.26, 11.773], [1.891, 1.73, 5.944], [5.171, 9.845, 7.229], [0.785, 3.631, 10.671], [8.015, 0.734, 6.76], [0.844, 2.901, 6.448], [5.394, 5.22, 15.118], [9.223, 9.119, 5.593], [2.683, 10.059, 7.376], [0.941, 3.118, 8.062], [0.114, 8.433, 9.324], [7.712, 8.968, 9.113], [2.395, 0.167, 5.889], [0.145, 5.574, 12.232], [7.13, 9.432, 13.793], [8.362, 2.306, 6.581], [0.633, 9.584, 10.382], [4.749, 7.971, 5.172], [0.517, 7.113, 5.71], [4.431, 6.442, 5.557], [7.862, 5.77, 12.312], [0.293, 8.938, 7.709], [8.551, 1.657, 11.745], [5.069, 9.499, 5.63], [10.393, 2.263, 16.145], [6.089, 1.902, 17.792], [8.974, 9.132, 14.428], [3.641, 9.076, 20.129], [4.758, 7.327, 20.418], [6.123, 0.324, 21.891], [2.7, 9.103, 16.03], [3.639, 5.581, 20.13], [4.756, 0.326, 20.416], [5.112, 8.948, 16.365], [6.33, 0.532, 16.295], [7.422, 9.07, 21.519], [3.641, 2.078, 20.128], [10.139, 7.425, 18.138], [8.891, 5.573, 20.13], [6.167, 2.07, 19.932], [8.566, 0.32, 21.941], [10.077, 5.272, 16.178], [8.743, 3.911, 15.764], [2.173, 9.074, 21.523], [0.781, 5.545, 17.74], [3.317, 3.828, 21.942], [4.534, 10.447, 14.099], [2.283, 0.558, 17.515], [8.566, 3.818, 21.94], [4.756, 3.829, 20.416], [8.57, 7.322, 21.947], [7.418, 2.069, 21.517], [4.031, 0.292, 16.151], [4.947, 6.723, 14.746], [1.016, 2.949, 13.289], [2.17, 2.076, 21.518], [3.846, 7.438, 16.329], [0.874, 3.827, 21.892], [8.892, 9.07, 20.129], [1.2, 9.281, 17.407], [6.897, 5.082, 15.958], [10.01, 7.322, 20.421], [10.006, 3.821, 20.417], [0.921, 9.065, 19.939], [7.421, 5.571, 21.519], [7.592, 0.377, 18.396], [6.483, 9.297, 17.772], [3.322, 7.329, 21.949], [1.131, 2.234, 17.847], [7.411, 7.247, 17.926], [4.902, 0.222, 18.315], [8.35, 9.049, 16.563], [6.169, 9.068, 19.935], [6.129, 7.322, 21.892], [0.328, 1.241, 14.304], [9.307, 7.353, 13.852], [6.124, 3.825, 21.89], [2.17, 5.577, 21.522], [4.365, 2.29, 16.628], [0.917, 2.07, 19.934], [5.209, 3.834, 18.346], [8.837, 0.684, 16.801], [6.168, 5.572, 19.934], [7.889, 2.652, 17.044], [0.918, 5.57, 19.936], [10.294, 3.788, 18.369], [8.53, 3.314, 13.888], [3.316, 0.328, 21.941], [8.89, 2.069, 20.126], [4.418, 5.174, 16.501], [0.879, 7.321, 21.897], [0.875, 0.326, 21.892], [10.314, 0.4, 18.227], [6.102, 5.704, 17.884], [4.818, 7.186, 18.202], [10.006, 0.321, 20.417], [2.669, 5.922, 11.694], [9.204, 6.243, 12.826], [2.506, 2.512, 13.634], [8.868, 0.781, 14.757], [3.373, 0.66, 13.206], [2.058, 7.061, 17.298], [1.265, 8.004, 12.358], [2.293, 3.9, 17.546], [6.425, 1.581, 13.488], [0.623, 4.002, 12.15], [3.891, 3.726, 17.191], [3.79, 2.215, 12.885], [8.737, 0.968, 10.346], [8.779, 7.78, 17.489], [5.161, 2.87, 13.162], [2.344, 1.26, 14.692]]}, "structure_after_r2SCAN": {"cell_angstrom": [10.5, 10.5, 27.0], "elements": "Si O O Si O O Si O O O O O O O O O O O Si Si O Si O O O O Si Si O O Si O O Si Si O Si O Si Si O O O O Si Si O O O O O O O Si Si O O O Si Si Si O O Si O O O Si O O O Si O Hf Hf O Hf O O O Hf O O Hf O O O O O O Hf Hf Hf O O O O Hf O Hf Hf O O Hf Hf O O Hf O Hf Hf O Hf O Hf O Hf O O O O O Hf O O Hf O O O Hf O O O O O O O O O O O Hf O Hf O Be Be O Be O O O O Be Be O Be Be Be O", "tags": "1101100101110010011011110110010001000101000001111001001000110110100010101112221221122122211212112222111212211222211211112211221211212112212211121111111111111111", "positions_angstrom": [[5.168, 9.139, 10.688], [3.612, 6.744, 9.503], [6.627, 9.704, 5.194], [7.573, 2.455, 12.716], [6.513, 3.482, 11.922], [6.718, 4.893, 7.388], [4.509, 2.993, 8.102], [5.89, 2.922, 8.949], [7.6, 8.615, 7.486], [10.298, 10.199, 12.837], [5.288, 5.567, 11.19], [6.379, 8.405, 9.899], [5.556, 5.339, 5.051], [1.045, 4.351, 5.712], [4.11, 9.778, 9.641], [8.348, 3.036, 8.052], [1.243, 9.675, 5.325], [7.521, 4.778, 9.908], [1.185, 6.727, 11.491], [0.204, 8.68, 6.102], [4.399, 8.021, 11.574], [5.829, 10.56, 13.258], [2.22, 0.157, 12.041], [0.834, 7.087, 9.928], [4.457, 6.346, 7.171], [-0.154, 10.079, 15.548], [4.023, 6.541, 11.052], [7.862, 9.688, 6.271], [9.864, 2.401, 6.015], [10.022, 1.456, 9.607], [4.021, 10.445, 8.211], [7.293, 3.114, 5.603], [2.915, 6.08, 5.078], [0.258, 2.79, 9.449], [3.371, 5.82, 8.234], [4.822, 3.277, 6.522], [7.117, 3.914, 8.632], [7.908, 10.451, 9.578], [1.555, 5.878, 5.968], [6.801, 5.012, 11.359], [3.652, 4.265, 8.651], [3.831, 10.454, 5.091], [1.917, 5.953, 7.549], [3.85, 1.557, 8.3], [6.113, 4.17, 6.05], [1.013, 9.658, 11.843], [9.014, 8.059, 9.532], [4.981, 4.221, 13.823], [5.541, 10.379, 11.654], [1.891, 1.73, 5.944], [5.171, 9.845, 7.229], [0.551, 3.828, 10.55], [8.015, 0.734, 6.76], [0.844, 2.901, 6.448], [5.187, 5.407, 14.794], [9.223, 9.119, 5.593], [2.683, 10.059, 7.376], [0.941, 3.118, 8.062], [0.076, 8.412, 9.282], [7.708, 8.947, 9.109], [2.395, 0.167, 5.889], [0.085, 5.713, 12.197], [6.913, 9.469, 13.641], [8.362, 2.306, 6.581], [0.54, 9.605, 10.285], [4.749, 7.971, 5.172], [0.517, 7.113, 5.71], [4.431, 6.442, 5.557], [7.79, 5.811, 12.28], [0.293, 8.938, 7.709], [8.491, 1.682, 11.691], [5.069, 9.499, 5.63], [10.078, 2.429, 15.844], [5.809, 2.075, 17.447], [8.807, 9.265, 14.191], [3.325, 9.256, 19.76], [4.442, 7.508, 20.048], [5.807, 0.505, 21.521], [2.362, 9.274, 15.714], [3.323, 5.761, 19.76], [4.44, 0.507, 20.046], [4.796, 9.172, 16.043], [6.242, 0.68, 15.988], [7.106, 9.25, 21.149], [3.325, 2.259, 19.758], [9.871, 7.614, 17.789], [8.575, 5.754, 19.76], [5.851, 2.251, 19.562], [8.25, 0.501, 21.571], [9.92, 5.498, 15.809], [8.584, 4.098, 15.588], [1.857, 9.255, 21.153], [0.584, 5.712, 17.389], [3.001, 4.008, 21.572], [4.307, 10.592, 13.861], [1.975, 0.692, 17.285], [8.25, 3.999, 21.57], [4.44, 4.009, 20.046], [8.255, 7.502, 21.577], [7.102, 2.25, 21.147], [3.626, 0.472, 15.869], [4.767, 6.92, 14.43], [0.891, 3.079, 13.079], [1.854, 2.257, 21.148], [3.568, 7.644, 15.95], [0.558, 4.007, 21.522], [8.576, 9.25, 19.759], [0.874, 9.423, 17.124], [6.662, 5.252, 15.666], [9.694, 7.502, 20.052], [9.69, 4.002, 20.047], [0.605, 9.246, 19.569], [7.105, 5.751, 21.149], [7.287, 0.534, 18.131], [6.215, 9.462, 17.426], [3.006, 7.509, 21.579], [0.836, 2.382, 17.498], [7.137, 7.4, 17.604], [4.606, 0.413, 17.934], [8.103, 9.202, 16.274], [5.853, 9.248, 19.565], [5.813, 7.502, 21.522], [0.08, 1.416, 14.032], [9.224, 7.51, 13.65], [5.808, 4.005, 21.52], [1.854, 5.757, 21.152], [4.107, 2.454, 16.254], [0.601, 2.251, 19.564], [4.891, 4.011, 17.987], [8.476, 0.87, 16.477], [5.852, 5.752, 19.564], [7.606, 2.838, 16.787], [0.603, 5.751, 19.566], [9.968, 3.98, 17.966], [8.417, 3.422, 13.746], [3.0, 0.508, 21.571], [8.574, 2.25, 19.756], [4.143, 5.345, 16.127], [0.563, 7.502, 21.527], [0.559, 0.507, 21.522], [9.99, 0.584, 17.9], [5.802, 5.885, 17.532], [4.529, 7.374, 17.832], [9.69, 0.501, 20.047], [2.633, 5.983, 11.71], [9.136, 6.342, 12.711], [2.345, 2.567, 13.469], [8.606, 0.92, 14.404], [3.402, 0.774, 12.72], [1.826, 7.242, 17.008], [1.286, 8.12, 12.303], [2.019, 4.048, 17.194], [6.254, 1.672, 13.359], [0.478, 4.155, 12.03], [3.63, 3.896, 16.816], [3.639, 2.327, 12.673], [8.735, 0.966, 10.325], [8.497, 7.937, 17.163], [5.032, 2.98, 12.946], [2.042, 1.466, 14.606]]}, "run_times": ["melt and quench of 2 cells with the learned potential PET-MAD, 64 runs (160 atoms): 2,552 to 5,423 s each on 4 vCPUs (AMD EPYC, Intel Xeon).", "r²SCAN relaxation, 127 runs (160 atoms): 100 to 763 s each on 16 vCPUs (AMD EPYC, Intel Xeon).", "HSE06 single point, 4 runs (160 atoms): 381 to 795 s each on 16 vCPUs (AMD EPYC, Intel Xeon)."]}